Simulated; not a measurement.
{"molecule": "RuO2Br2", "what": "How dibromodioxoruthenium ionises, takes up an electron and breaks into ions, in the gas", "formula": "Br2O2Ru", "about": "Each species is calculated as one molecule in vacuum, in its lowest form found. Molecules are chosen to fill series, and some have never been made.", "series": ["The ions of MO2Br2, in the gas", "The ions of RuO2X2, in the gas", "The ions of RuOₙBr2, in the gas", "The ions of RuO2Brₙ, in the gas", "Ions by the loss of O from MO2Br2, in the gas", "Ions by the loss of O from RuO2X2, in the gas", "Ions by the loss of O from RuO2Brₙ, in the gas", "Ions by the loss of Br from MO2Br2, in the gas", "Ions by the loss of X from RuO2X2, in the gas", "Ions by the loss of Br from RuOₙBr2, in the gas"], "method": {"program": "PySCF 2.15.1, with density fitting. Our own code converges most of its orbitals, by direct minimisation, moves the atoms, and does some of its sums in a faster order.", "structures": "Relaxed in ωB97X-D3(BJ) and def2-TZVP (def2-SVP on C and H past 12 atoms), with core potentials beyond Kr, and with diffuse s and p functions for an anion. Differences of its forces gave the harmonic vibrations. Hirshfeld's charges and spins rest on spherical, spin-restricted Hartree–Fock atoms in their ground configurations, with fractional fillings.", "search": "A neutral's shapes, conformers and spins were searched with the learned potential OrbMol-v2, and then with DFT. Each ion was relaxed in its likely spins, first in def2-SVP, from the neutral's structure, from forms that the potential proposed and, with up to 8 atoms, from stretched and bent ones. It's the lowest form that any start reached, even if its bonds changed. Other isomers weren't searched for, and may lie lower. For RuO2Br2⁺, a low form with other bonds that the search had passed over was then tried in ωB97M-V. Whatever its spin, such a further form is given only if, with the shared terms, it's over 0.05 eV below the first in ωB97M-V, and below it in another functional too.", "energies": "Differences of single points on those structures, with all electrons and scalar relativity (X2C), in x2c-TZVPPall with diffuse s, p and d functions (on H, x2c-TZVPall with a diffuse s). Each electronic state is the lowest found in ωB97X-D3(BJ), and the other methods start from it. Open shells are unrestricted, and so is a singlet where that was found to lower it. The main method is ωB97M-V, whose VV10 term is added after convergence, and B2GP-PLYP is a double hybrid. Each species has the spin that is lowest in ωB97M-V, unless all three other functionals put another lower. PBE0, and r²SCAN more so, tend to spread a hole or an extra electron too widely, which makes such ions too stable. An anion counts only if it holds its electron, in ωB97M-V and at its own structure, since the energy of one that doesn't depends on the basis.", "CCSD(T)": "On BHandHLYP's determinant of the same state, in x2c-QZVPPall with diffuse s to f functions (on H, x2c-TZVPPall with diffuse s and p). The empty orbitals are cut to the natural ones with fillings over about 10⁻⁴, and MP2 adds the rest. The valence is correlated, with the outer core of groups 1 to 12 and the filled d shell of groups 13 and 14. It isn't extrapolated to a complete basis.", "shared_terms": "Every method's value includes the same spin–orbit shift, from two-component X2C with Boettger's screening, in a split-valence basis, with 30% exact and 70% non-collinear Slater exchange, whose spin part is scaled where a transition metal's spin would otherwise change. In tests that scaling itself lowered a state by up to 0.14 eV (2% of an ionisation energy), and which states had it isn't recorded. The shift can also miss much of a degenerate level's lowering, which matters most in small radicals of heavy metals. Adiabatic values and thresholds are for 0 K, with the same unscaled zero-point energies. Vertical ones have none. An affinity is positive where the anion lies below the neutral."}, "checks_against_measurements": ["On 24 measured vertical ionisation energies of transition metals' compounds (d⁰ and d¹⁰ halides and oxides, metallocenes and two carbonyls), ωB97M-V is off by a mean of 0.22 eV (2.3%), which passes the limit of 5% that was set beforehand, as do its trends. It had no case like this one, so this counts as unchecked.", "On 23 measured adiabatic ionisation energies of transition metals' compounds (small oxides, carbonyls, Cp compounds and three monofluorides), ωB97M-V is off by a mean of 0.22 eV (2.9%), which passes the limit of 5% that was set beforehand, as do its trends. It had no case like this one, so this counts as unchecked.", "On 36 measured adiabatic electron affinities of transition metals' compounds (mostly oxides and carbonyls, with only two halides), ωB97M-V is off by a mean of 0.20 eV (9.8%), which passes the limit of 12% that was set beforehand, as do its trends. It had no case like this one, so this counts as unchecked.", "On 14 measured vertical detachment energies (two thirds of them of metal halides' closed-shell anions), ωB97M-V is off by a mean of 0.13 eV (2.7%), but that is too few to judge. It gave no value for 1 more. Its mean signed error is -2.0%, and its largest is 0.22 eV. Its differences between related molecules are 17% off, and 5 of the 5 that are clearly not zero have the right sign. The other methods' mean errors are PBE0-D3(BJ) 11.1% on 14, r²SCAN-D4 15.0% on 14, B2GP-PLYP-D3(BJ) 5.4% on 14, CCSD(T) 1.2% on 14.", "On 16 measured thresholds of dissociative ionisation (of halomethanes, three hydrides and three carbonyls), ωB97M-V is off by a mean of 0.25 eV (2.1%), which passes the limit of 3% that was set beforehand, as do its trends. It had no case like this one, so this counts as unchecked.", "Vertical affinities and the other thresholds have no check of their own."], "check_of_the_search": "120 of these molecules, of up to 25 atoms, were drawn at random and calculated again from other starts, with twice the search. Of 63 main-group ones, 59 kept their ionisation energies and adiabatic affinity within 0.05 eV (about 0.5% of an ionisation energy), and in 1 a value changed by over 0.2 eV or only one search found the ion. Of 57 with a transition metal, 54 kept their ionisation energies and adiabatic affinity within 0.05 eV (about 0.5% of an ionisation energy), and in none a value changed by over 0.2 eV or only one search found the ion.", "check_in_a_second_code": "Psi4 1.11 repeated ωB97M-V's single points for 56 small molecules drawn at random, from its own first guess and with no search for the electronic state. Of 99 adiabatic ionisation energies and affinities, 88 agree within 0.02 eV (about 0.2% of an ionisation energy, or 1% of an affinity), and 9 differ by over 0.1 eV. In 8 of those Psi4's total energies are the higher, as they would be if it stopped in a higher state. The median difference is 0.3 meV. ", "doubts": ["Some of these results are doubtful; see the notes after them."], "ionisation": {"vertical_ionisation_energy": {"eV": {"ωB97M-V": 10.31, "PBE0-D3(BJ)": 9.92, "r²SCAN-D4": 9.53, "B2GP-PLYP-D3(BJ)": 10.83, "CCSD(T)": 9.88}, "agreement": "They agree on its sign, and span 1.30 eV (13% of ωB97M-V's).", "of_which_eV": {"spin–orbit": -0.02}}, "adiabatic_ionisation_energy": {"eV": {"ωB97M-V": 10.12, "PBE0-D3(BJ)": 9.74, "r²SCAN-D4": 9.39, "B2GP-PLYP-D3(BJ)": 10.57, "CCSD(T)": 9.81}, "agreement": "They agree on its sign, and span 1.18 eV (12% of ωB97M-V's).", "of_which_eV": {"zero-point": 0.01, "spin–orbit": -0.01}}, "the_ion's_relaxation_from_the_neutral's_structure_in_ωB97M-V_eV": -0.2, "the_orbital_that_is_emptied_in_ωB97M-V": {"percent_on": {"Br 4p": 42, "Ru 4d": 41, "O 2p": 16}, "rms_radius_Å": 1.9, "without_that_electron_it_is_a": "doublet"}}, "attachment": {"vertical_electron_affinity": {"eV": {"ωB97M-V": 3.15, "PBE0-D3(BJ)": 2.99, "r²SCAN-D4": 2.7, "B2GP-PLYP-D3(BJ)": 2.39, "CCSD(T)": 2.72}, "agreement": "They agree on its sign, and span 0.76 eV (24% of ωB97M-V's).", "of_which_eV": {"spin–orbit": 0.0}}, "adiabatic_electron_affinity": {"eV": {"ωB97M-V": 3.6, "PBE0-D3(BJ)": 3.44, "r²SCAN-D4": 3.26, "B2GP-PLYP-D3(BJ)": 2.89, "CCSD(T)": 3.28}, "agreement": "They agree on its sign, and span 0.71 eV (20% of ωB97M-V's).", "of_which_eV": {"zero-point": 0.05, "spin–orbit": 0.0}}, "anion's_vertical_detachment_energy": {"eV": {"ωB97M-V": 3.83, "PBE0-D3(BJ)": 3.64, "r²SCAN-D4": 3.31, "B2GP-PLYP-D3(BJ)": 2.81, "CCSD(T)": 3.29}, "agreement": "They agree on its sign, and span 1.02 eV (27% of ωB97M-V's).", "of_which_eV": {"spin–orbit": -0.01}}, "the_ion's_relaxation_from_the_neutral's_structure_in_ωB97M-V_eV": -0.4, "the_extra_electron's_orbital_in_the_relaxed_anion_in_ωB97M-V": {"percent_on": {"O 2p": 47, "Ru 4d": 46, "Br 4p": 5}, "rms_radius_Å": 1.5, "without_that_electron_it_is_a": "singlet"}}, "breaking": {"a_threshold_is": "The least energy that an electron has to bring, for two parts at rest in their lowest forms. An ion can appear later than that, since no barrier or rate of breaking is calculated, and attachment happens only at the molecule's resonances, which aren't calculated either. A negative threshold means that the step gives out energy. To break a bond into neutrals or an ion pair, an electron usually has to excite the molecule first, which can take several eV more than the energy given. Only the breaks that are listed were calculated, and another, such as one within a ligand or the loss of H2 or HX, may need less.", "breaks": [{"parts": [{"species": "RuOBr2", "name": "dibromooxoruthenium", "spins": {"RuOBr2": "singlet", "RuOBr2⁺": "doublet", "RuOBr2⁻": "doublet"}, "in_ωB97M-V_eV": {"adiabatic ionisation energy": 9.62, "adiabatic electron affinity": 3.18}}, {"species": "O", "name": "oxygen atom", "spins": {"O": "triplet", "O⁺": "quartet", "O⁻": "doublet"}, "in_ωB97M-V_eV": {"adiabatic ionisation energy": 13.79, "adiabatic electron affinity": 1.47}}], "thresholds": [{"bond dissociation energy at 0 K": "RuO2Br2 → RuOBr2 + O", "eV": {"ωB97M-V": 3.52, "PBE0-D3(BJ)": 3.73, "r²SCAN-D4": 4.35, "B2GP-PLYP-D3(BJ)": 4.3, "CCSD(T)": 4.06}, "agreement": "They agree on its sign, and span 0.83 eV (24% of ωB97M-V's).", "of_which_eV": {"zero-point": -0.1, "spin–orbit": -0.02}}, {"dissociative ionisation": "e⁻ + RuO2Br2 → RuOBr2⁺ + O + 2 e⁻", "eV": {"ωB97M-V": 13.14, "PBE0-D3(BJ)": 13.07, "r²SCAN-D4": 13.41, "B2GP-PLYP-D3(BJ)": 13.7, "CCSD(T)": 13.42}, "agreement": "They agree on its sign, and span 0.63 eV (5% of ωB97M-V's).", "of_which_eV": {"zero-point": -0.09, "spin–orbit": -0.02}, "dissociation_energy_of_RuO2Br2⁺_into_these_in_ωB97M-V_eV": 3.01}, {"dissociative ionisation": "e⁻ + RuO2Br2 → RuOBr2 + O⁺ + 2 e⁻", "eV": {"ωB97M-V": 17.31, "PBE0-D3(BJ)": 17.56, "r²SCAN-D4": 18.04, "B2GP-PLYP-D3(BJ)": 17.95, "CCSD(T)": 17.57}, "agreement": "They agree on its sign, and span 0.73 eV (4% of ωB97M-V's).", "of_which_eV": {"zero-point": -0.1, "spin–orbit": -0.02}, "dissociation_energy_of_RuO2Br2⁺_into_these_in_ωB97M-V_eV": 7.18}, {"dissociative attachment": "e⁻ + RuO2Br2 → RuOBr2⁻ + O", "eV": {"ωB97M-V": 0.34, "PBE0-D3(BJ)": 0.73, "r²SCAN-D4": 1.53, "B2GP-PLYP-D3(BJ)": 1.51, "CCSD(T)": 1.03}, "agreement": "They agree on its sign, and span 1.19 eV (350% of ωB97M-V's).", "of_which_eV": {"zero-point": -0.11, "spin–orbit": 0.01}, "dissociation_energy_of_RuO2Br2⁻_into_these_in_ωB97M-V_eV": 3.94}, {"dissociative attachment": "e⁻ + RuO2Br2 → RuOBr2 + O⁻", "eV": {"ωB97M-V": 2.05, "PBE0-D3(BJ)": 2.36, "r²SCAN-D4": 2.86, "B2GP-PLYP-D3(BJ)": 2.93, "CCSD(T)": 2.67}, "agreement": "They agree on its sign, and span 0.88 eV (43% of ωB97M-V's).", "of_which_eV": {"zero-point": -0.1, "spin–orbit": -0.02}, "dissociation_energy_of_RuO2Br2⁻_into_these_in_ωB97M-V_eV": 5.65}, {"ion pair": "e⁻ + RuO2Br2 → RuOBr2⁺ + O⁻ + e⁻", "eV": {"ωB97M-V": 11.67, "PBE0-D3(BJ)": 11.71, "r²SCAN-D4": 11.93, "B2GP-PLYP-D3(BJ)": 12.33, "CCSD(T)": 12.03}, "agreement": "They agree on its sign, and span 0.66 eV (6% of ωB97M-V's).", "of_which_eV": {"zero-point": -0.09, "spin–orbit": -0.02}}]}, {"parts": [{"species": "RuO2Br", "name": "bromodioxoruthenium", "spins": {"RuO2Br": "doublet", "RuO2Br⁺": "triplet", "RuO2Br⁻": "singlet"}, "in_ωB97M-V_eV": {"adiabatic ionisation energy": 10.4, "adiabatic electron affinity": 3.52}}, {"species": "Br", "name": "bromine atom", "spins": {"Br": "doublet", "Br⁺": "triplet", "Br⁻": "singlet"}, "in_ωB97M-V_eV": {"adiabatic ionisation energy": 11.71, "adiabatic electron affinity": 3.23}}], "thresholds": [{"bond dissociation energy at 0 K": "RuO2Br2 → RuO2Br + Br", "eV": {"ωB97M-V": 1.76, "PBE0-D3(BJ)": 1.96, "r²SCAN-D4": 2.13, "B2GP-PLYP-D3(BJ)": 2.16, "CCSD(T)": 1.91}, "agreement": "They agree on its sign, and span 0.40 eV (23% of ωB97M-V's).", "of_which_eV": {"zero-point": -0.05, "spin–orbit": -0.16}}, {"dissociative ionisation": "e⁻ + RuO2Br2 → RuO2Br⁺ + Br + 2 e⁻", "eV": {"ωB97M-V": 12.16, "PBE0-D3(BJ)": 12.15, "r²SCAN-D4": 12.12, "B2GP-PLYP-D3(BJ)": 12.25, "CCSD(T)": 12.15}, "agreement": "They agree on its sign, and span 0.13 eV (1% of ωB97M-V's).", "of_which_eV": {"zero-point": -0.05, "spin–orbit": -0.17}, "dissociation_energy_of_RuO2Br2⁺_into_these_in_ωB97M-V_eV": 2.04}, {"dissociative ionisation": "e⁻ + RuO2Br2 → RuO2Br + Br⁺ + 2 e⁻", "eV": {"ωB97M-V": 13.47, "PBE0-D3(BJ)": 13.71, "r²SCAN-D4": 13.95, "B2GP-PLYP-D3(BJ)": 13.83, "CCSD(T)": 13.59}, "agreement": "They agree on its sign, and span 0.48 eV (4% of ωB97M-V's).", "of_which_eV": {"zero-point": -0.05, "spin–orbit": -0.21}, "dissociation_energy_of_RuO2Br2⁺_into_these_in_ωB97M-V_eV": 3.35}, {"dissociative attachment": "e⁻ + RuO2Br2 → RuO2Br⁻ + Br", "eV": {"ωB97M-V": -1.76, "PBE0-D3(BJ)": -1.31, "r²SCAN-D4": -0.88, "B2GP-PLYP-D3(BJ)": -0.99, "CCSD(T)": -1.44}, "agreement": "They agree on its sign, and span 0.88 eV (50% of ωB97M-V's).", "of_which_eV": {"zero-point": -0.05, "spin–orbit": -0.14}, "dissociation_energy_of_RuO2Br2⁻_into_these_in_ωB97M-V_eV": 1.84}, {"dissociative attachment": "e⁻ + RuO2Br2 → RuO2Br + Br⁻", "eV": {"ωB97M-V": -1.47, "PBE0-D3(BJ)": -1.3, "r²SCAN-D4": -1.19, "B2GP-PLYP-D3(BJ)": -1.08, "CCSD(T)": -1.35}, "agreement": "They agree on its sign, and span 0.39 eV (27% of ωB97M-V's).", "of_which_eV": {"zero-point": -0.05, "spin–orbit": 0.0}, "dissociation_energy_of_RuO2Br2⁻_into_these_in_ωB97M-V_eV": 2.13}, {"ion pair": "e⁻ + RuO2Br2 → RuO2Br⁺ + Br⁻ + e⁻", "eV": {"ωB97M-V": 8.93, "PBE0-D3(BJ)": 8.89, "r²SCAN-D4": 8.79, "B2GP-PLYP-D3(BJ)": 9.02, "CCSD(T)": 8.89}, "agreement": "They agree on its sign, and span 0.23 eV (3% of ωB97M-V's).", "of_which_eV": {"zero-point": -0.05, "spin–orbit": -0.01}}]}], "notes": ["In ωB97M-V the lowest dissociative ionisation here is e⁻ + RuO2Br2 → RuO2Br⁺ + Br + 2 e⁻, at 12.16 eV. It's the lowest in the other methods too.", "In ωB97M-V the lowest dissociative attachment here is e⁻ + RuO2Br2 → RuO2Br⁻ + Br, at -1.76 eV. Another is lower in r²SCAN-D4 and B2GP-PLYP-D3(BJ)."]}, "structures": [{"species": "RuO2Br2", "spin": "singlet", "spins_relaxed": ["singlet", "triplet"], "electronic_energies_of_other_low_spins_over_this_one_eV": {"triplet": {"ωB97M-V": 0.47, "PBE0-D3(BJ)": 0.28, "r²SCAN-D4": 0.17, "B2GP-PLYP-D3(BJ)": 0.87}}, "starts_relaxed": {"by the learned potential": 22, "by DFT": 10}, "in_ωB97X-D3(BJ)": {"parts": [{"part": "Ru", "count": 1, "Hirshfeld_charge_e": 0.72}, {"part": "O", "count": 2, "distances_Å": {"Ru–O": 1.64}, "Hirshfeld_charge_e": -0.24}, {"part": "Br", "count": 2, "distances_Å": {"Ru–Br": 2.352}, "Hirshfeld_charge_e": -0.12}], "angles_degrees": {"Br–Ru–Br": [91], "Br–Ru–O": [107], "O–Ru–O": [130]}, "zero_point_energy_eV": 0.232, "harmonic_wavenumbers_cm⁻¹": "98 164 184 193 274 328 376 1042 1078", "atoms_Å": "Ru 0.000 0.000 0.000; O 0.408 -1.432 -0.688; O 0.722 1.467 -0.131; Br -0.360 -0.401 2.289; Br -2.303 0.313 -0.356"}}, {"species": "RuO2Br2⁺", "spin": "doublet", "⟨S²⟩_in_ωB97M-V": 0.76, "starts_relaxed": {"by the learned potential": 22, "by DFT": 10}, "in_ωB97X-D3(BJ)": {"parts": [{"part": "Ru", "count": 1, "Hirshfeld_charge_e": 0.88, "Hirshfeld_spin": 0.48}, {"part": "O", "count": 2, "distances_Å": {"Ru–O": 1.627}, "Hirshfeld_charge_e": -0.11, "Hirshfeld_spin": 0.07}, {"part": "Br", "count": 2, "distances_Å": {"Ru–Br": 2.285}, "Hirshfeld_charge_e": 0.17, "Hirshfeld_spin": 0.19}], "angles_degrees": {"Br–Ru–Br": [101], "Br–Ru–O": [108], "O–Ru–O": [121]}, "zero_point_energy_eV": 0.24, "harmonic_wavenumbers_cm⁻¹": "102 191 195 215 292 339 370 1069 1097", "atoms_Å": "Ru 0.000 0.000 0.000; O 0.487 -1.362 -0.747; O 0.782 1.411 -0.211; Br -0.107 -0.421 2.243; Br -2.204 0.332 -0.500"}}, {"species": "RuO2Br2⁻", "spin": "doublet", "⟨S²⟩_in_ωB97M-V": 0.78, "spins_relaxed": ["doublet", "quartet"], "electronic_energies_of_other_low_spins_over_this_one_eV": {"quartet": {"ωB97M-V": 0.27, "PBE0-D3(BJ)": 0.16, "r²SCAN-D4": 0.12, "B2GP-PLYP-D3(BJ)": 0.2}}, "starts_relaxed": {"by the learned potential": 26, "by DFT": 17}, "in_ωB97X-D3(BJ)": {"parts": [{"part": "Ru", "count": 1, "Hirshfeld_charge_e": 0.51, "Hirshfeld_spin": 0.46}, {"part": "O", "count": 1, "distances_Å": {"Ru–O": 1.691}, "Hirshfeld_charge_e": -0.42, "Hirshfeld_spin": 0.28}, {"part": "O", "count": 1, "distances_Å": {"Ru–O": 1.695}, "Hirshfeld_charge_e": -0.42, "Hirshfeld_spin": 0.31}, {"part": "Br", "count": 2, "distances_Å": {"Ru–Br": 2.412}, "Hirshfeld_charge_e": -0.34, "Hirshfeld_spin": -0.02}], "angles_degrees": {"Br–Ru–Br": [93], "Br–Ru–O": [109, 111], "O–Ru–O": [120]}, "zero_point_energy_eV": 0.186, "harmonic_wavenumbers_cm⁻¹": "25 87 110 128 237 290 357 780 988", "atoms_Å": "Ru 0.000 0.000 0.000; O 0.562 -1.409 -0.747; O 0.841 1.459 -0.192; Br -0.408 -0.391 2.345; Br -2.335 0.346 -0.495"}}], "notes_on_the_results": {"doubts": ["ωB97M-V is 0.69 eV from CCSD(T) for e⁻ + RuO2Br2 → RuOBr2⁻ + O (and over 0.35 eV for the vertical ionisation energy, the vertical electron affinity, the anion's vertical detachment energy and 3 more thresholds), so the main value is unsure.", "CCSD(T) is unsure, since its triples move it by 1.09 eV for e⁻ + RuO2Br2 → RuOBr2⁻ + O (and over 0.6 eV for 3 more thresholds).", "The methods disagree on the form of RuO2Br2⁺: another is lower in B2GP-PLYP-D3(BJ), by up to 0.40 eV.", "In the reference determinant of B2GP-PLYP-D3(BJ), RuO2Br2⁺ is a mixture of spins (⟨S²⟩ is 1.36, against 0.75 for a pure doublet), which makes B2GP-PLYP-D3(BJ) less sure.", "The methods disagree on the spin of RuOBr2: the triplet is lower in r²SCAN-D4, by up to 0.03 eV. The relaxed RuOBr2 is taken as the singlet in every method.", "In the reference determinant of CCSD(T), RuOBr2 is a mixture of spins (⟨S²⟩ is 0.43, against 0.00 for a pure singlet), which makes CCSD(T) less sure.", "In the reference determinant of B2GP-PLYP-D3(BJ), RuOBr2⁺ is a mixture of spins (⟨S²⟩ is 0.93, against 0.75 for a pure doublet), which makes B2GP-PLYP-D3(BJ) less sure.", "The singlet of RuO2Br⁺ lies too close to its triplet to be sure of its spin.", "In the reference determinant of B2GP-PLYP-D3(BJ), RuO2Br2⁺ at the neutral's structure is a mixture of spins (⟨S²⟩ is 1.45, against 0.75 for a pure doublet), which makes B2GP-PLYP-D3(BJ) less sure."]}, "run_times": ["search over shapes, conformers and spins, with the learned potential OrbMol-v2, 3 runs (4 to 5 atoms): 12 to 21 s each on 4 vCPUs (AMD EPYC).", "ωB97X-D3(BJ) relaxations of a neutral species, with its vibrations, and its single points in four functionals and with spin–orbit coupling, and its ions at that structure, its Hartree–Fock orbitals and its dipole in small fields, in PySCF (5 atoms): 1,934 s on 8 vCPUs (Intel Xeon).", "CCSD(T) in a quadruple-zeta basis, in PySCF, 18 runs (4 to 5 atoms): 125 to 2,107 s each on 16 vCPUs (AMD EPYC, Intel Xeon).", "search over the ions' shapes, conformers and spins, with the learned potential OrbMol-v2, 3 runs (4 to 5 atoms): 23 to 27 s each on 4 vCPUs (AMD EPYC, Intel Xeon).", "ωB97X-D3(BJ) relaxations of a cation, with its vibrations, and its single points in four functionals and with spin–orbit coupling, in PySCF (5 atoms): 896 s on 8 vCPUs (AMD EPYC).", "ωB97X-D3(BJ) relaxations of an anion, with its vibrations, and its single points in four functionals and with spin–orbit coupling, in PySCF (5 atoms): 1,626 s on 8 vCPUs (Intel Xeon).", "ωB97X-D3(BJ) relaxations of a cation, with its vibrations, and its single points in four functionals and with spin–orbit coupling, in PySCF, 5 runs (1 to 5 atoms): 7 to 1,702 s each on 4 vCPUs (AMD EPYC).", "ωB97X-D3(BJ) relaxations of a neutral species, with its vibrations, and its single points in four functionals and with spin–orbit coupling, and its ions at that structure, its Hartree–Fock orbitals and its dipole in small fields, in PySCF, 4 runs (1 to 4 atoms): 18 to 2,626 s each on 4 vCPUs (AMD EPYC).", "ωB97X-D3(BJ) relaxations of an anion, with its vibrations, and its single points in four functionals and with spin–orbit coupling, in PySCF, 4 runs (1 to 4 atoms): 10 to 1,973 s each on 4 vCPUs (AMD EPYC, Intel Xeon).", "CCSD(T) in a quadruple-zeta basis, in PySCF, 6 runs (1 atoms): 5 to 16 s each on 4 vCPUs (AMD EPYC).", "a repeat of a neutral's Hartree–Fock orbitals, in PySCF (5 atoms): 14 s on 16 vCPUs (AMD EPYC)."]}